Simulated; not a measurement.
{"formula": "Hf5RhSb2", "space_group": "I4/mcm", "property": "relaxed structure and formation energy", "method": {"name": "r²SCAN", "program": "dft", "known_error": "On compounds other than oxides and halides in our tests, it missed measured formation enthalpies by 0.06 eV per atom and volumes by 1.6% on average. Its competing phases and elements may have used any of our builds. Put on one zero, their energies agreed within 0.13 meV per atom in nine of ten, but about one magnetic run in fifty ended in another state."}, "notes": ["A learned potential took the relaxation's first steps, and DFT finished it. No distortion of lower symmetry was looked for, except any that an order of spins or orbitals brings, so the crystal may be unstable against one.", "The values with spin–orbit coupling rest on a further run, with no atom moved and the spins started along c. All the others leave it out.", "The hull is built from a list of measured and predicted phases of these elements, in the same method. Most of those were relaxed by a learned potential and then loosely by DFT, which in a few left the potential's cell as it was.", "In our tests the cohesive energies of 22 transition metals missed by 0.4 eV per atom on average, and a compound carries its elements' errors in proportion.", "The states at the Fermi level are averaged over about 0.1 eV.", "A label such as Hf1 counts that element's sites, in the structure's order.", "The formation energy is relative to hcp Hf, fcc Rh and rhombohedral Sb.", "Our list of phases has no other structure of this formula, so none was compared."], "caution": "Some of these results are doubtful; see the notes after them.", "structure": {"cell": {"a": 10.934, "c": 5.564}, "sites": [["Hf", "4b", 0, 0.5, 0.25], ["Hf", "16k", 0.0733, 0.2091, 0], ["Rh", "4a", 0, 0, 0.25], ["Sb", "8h", 0.164, 0.664, 0]], "relaxed_in": "r²SCAN", "before_relaxation": {"source": "a calculated one, made by putting other elements into a structure from the Materials Project or the Crystallography Open Database and relaxing it with the learned potential PET-OMat", "space_group": "I4/mcm", "cell": {"a": 11.011, "c": 5.54}, "sites": [["Hf", "4b", 0, 0.5, 0.25], ["Hf", "16k", 0.0733, 0.2089, 0], ["Rh", "4a", 0, 0, 0.25], ["Sb", "8h", 0.1641, 0.6641, 0]]}}, "values": {"formation_energy_eV_per_atom": -0.607, "energy_above_hull_meV_per_atom": 58, "cohesive_energy_eV_per_atom": 5.9, "band_gap_eV": 0.0, "states_at_fermi_level_per_eV_per_atom": 0.92, "unenhanced_sommerfeld_coefficient_mJ_per_K2_per_mol_of_atoms": 2.18, "density_g_per_cm3": 12.37, "volume_Å3_per_atom": 20.79, "magnetic_order": "ferromagnetic", "kind_of_order_is_decided_in_this_method": false, "net_moment_μB_per_formula_unit": 0.56, "formation_energy_with_spin_orbit_eV_per_atom": -0.612, "band_gap_with_spin_orbit_eV": 0.0, "states_at_fermi_level_with_spin_orbit_per_eV_per_atom": 1.0, "dimensions_of_bonding": 3, "is_polar": false, "nearest_neighbours_Å": {"Hf–Hf": 2.78, "Rh–Rh": 2.78, "Hf–Rh": 2.79, "Hf–Sb": 2.89}, "neighbours": {"Hf1": "10 Hf (2 at 2.78 and 8 at 3.56 Å) and 4 Sb at 2.89 Å", "Hf2": "2 Rh at 2.79 Å, 4 Sb (1 at 2.92, 1 at 2.94 and 2 at 3.26 Å) and 9 Hf at 3.21 to 3.56 Å", "Rh": "2 Rh at 2.78 Å and 8 Hf at 2.79 Å", "Sb": "10 Hf at 2.89 to 3.26 Å"}, "shortest_distances_of_other_pairs_Å": {"Sb–Sb": 3.85}, "lowest_mixture_of_other_formulas": [{"formula": "Hf6RhSb2", "space_group": "P-62m", "share_of_atoms": 0.75, "formation_energy_eV_per_atom": -0.623, "structure_is_by_analogy": true}, {"formula": "Hf2Sb", "space_group": "Pnnm", "share_of_atoms": 0.125, "formation_energy_eV_per_atom": -0.524, "structure_is_by_analogy": true}, {"formula": "HfRhSb", "space_group": "F-43m", "share_of_atoms": 0.125, "formation_energy_eV_per_atom": -1.057}], "energy_above_that_mixture_meV_per_atom": 58}, "notes_on_the_results": {"notes": ["The magnetic order is undecided, since the lowest states are too close to rank with confidence. DFT often gives a metal weak moments that the real one lacks, so this one's may not be real."]}, "run_times": {"relaxation_and_ground_state": ["The learned potential PET-MAD, first guess at the structure, which DFT may not use (16 atoms): 14 s on 4 vCPUs (Intel Xeon).", "r²SCAN single point, 2 runs (16 atoms): 33 s (160 k-points, light settings) and 74 s (32 k-points, spin-polarised) on 4 vCPUs (Intel Xeon).", "r²SCAN single point, 8 runs (16 atoms): from 9 s (320 k-points) to 4.7 min (160 k-points, spin-polarised, light settings) on 16 vCPUs, summing to 12 min.", "r²SCAN relaxation (16 atoms, 160 k-points, 5 steps): 22 s on 16 vCPUs (Intel Xeon).", "r²SCAN single point with band energies (16 atoms, 320 k-points, bands at 82 k-points, spin-polarised): 2.3 min on 16 vCPUs (Intel Xeon).", "r²SCAN single point with density of states (16 atoms, 81 k-points, 648-point k-mesh for the density of states, spin-polarised): 41 s on 16 vCPUs (Intel Xeon).", "r²SCAN+SOC single point with density of states (16 atoms, 81 k-points, 648-point k-mesh for the density of states): 2.1 min on 16 vCPUs (AMD EPYC).", "Together these used 4.9 vCPU-hours."]}}